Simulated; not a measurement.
{"formula": "HfIr2Si2", "space_group": "I4/mmm", "property": "relaxed structure and formation energy", "method": {"name": "r²SCAN", "program": "our DFT code", "known_error": "On alloys and other crystals with few anions or none in our tests, it missed measured formation enthalpies by 0.05 eV per atom and volumes by 1.5% on average. Its competing phases and elements may have used any of our builds. Put on one zero, their energies agreed within 0.13 meV per atom in nine of ten, but about one magnetic run in fifty ended in another state."}, "notes": ["A learned potential took the relaxation's first steps, and DFT finished it. No distortion of lower symmetry was looked for, except any that an order of spins or orbitals brings, so the crystal may be unstable against one.", "The values with spin–orbit coupling rest on a further run, with no atom moved. All the others leave it out. In our tests on six compounds, our DFT code and VASP differed by 0.01 eV per atom on average in the coupling's effect on the formation energy.", "The hull is built from a list of measured and predicted phases of these elements, in the same method. Most of those were relaxed by a learned potential and then loosely by DFT, which in a few left the potential's cell as it was.", "In our tests the cohesive energies of 22 transition metals missed by 0.4 eV per atom on average, and a compound carries its elements' errors in proportion.", "The states at the Fermi level are averaged over about 0.1 eV.", "The formation energy is relative to hcp Hf, fcc Ir and diamond Si.", "Our list of phases has no other structure of this formula, so none was compared."], "structure": {"cell": {"a": 3.957, "c": 9.78}, "sites": [["Hf", "2a", 0, 0, 0], ["Ir", "4d", 0, 0.5, 0.25], ["Si", "4e", 0, 0, 0.3841]], "relaxed_in": "r²SCAN", "before_relaxation": {"source": "a calculated one from the Open Quantum Materials Database", "space_group": "I4/mmm", "cell": {"a": 3.981, "c": 9.838}, "sites": [["Hf", "2a", 0, 0, 0], ["Ir", "4d", 0, 0.5, 0.25], ["Si", "4e", 0, 0, 0.3845]]}}, "values": {"formation_energy_eV_per_atom": -0.907, "energy_above_hull_meV_per_atom": 82, "cohesive_energy_eV_per_atom": 6.9, "band_gap_eV": 0.0, "states_at_fermi_level_per_eV_per_atom": 0.29, "unenhanced_sommerfeld_coefficient_mJ_per_K2_per_mol_of_atoms": 0.69, "density_g_per_cm3": 13.43, "volume_Å3_per_atom": 15.31, "magnetic_order": "none", "formation_energy_with_spin_orbit_eV_per_atom": -0.887, "band_gap_with_spin_orbit_eV": 0.0, "states_at_fermi_level_with_spin_orbit_per_eV_per_atom": 0.29, "dimensions_of_bonding": 3, "is_polar": false, "nearest_neighbours_Å": {"Si–Si": 2.27, "Ir–Si": 2.37, "Hf–Si": 3.02}, "neighbours": {"Hf": "8 Si at 3.02 Å and 8 Ir at 3.15 Å", "Ir": "4 Si at 2.37 Å, 4 Ir at 2.80 Å and 4 Hf at 3.15 Å [distorted cuboctahedron]", "Si": "1 Si at 2.27 Å, 4 Ir at 2.37 Å and 4 Hf at 3.02 Å"}, "shortest_distances_of_other_pairs_Å": {"Hf–Hf": 3.96}, "lowest_mixture_of_other_formulas": [{"formula": "Hf4Ir7Si6", "space_group": "Im-3m", "share_of_atoms": 0.486, "formation_energy_eV_per_atom": -1.044, "structure_is_from": "Alexandria"}, {"formula": "Ir4Si5", "space_group": "P2_1/m", "share_of_atoms": 0.257, "formation_energy_eV_per_atom": -0.716, "structure_is_from": "the Materials Project"}, {"formula": "HfIrSi", "space_group": "Pnma", "share_of_atoms": 0.257, "formation_energy_eV_per_atom": -1.16, "structure_is_by_analogy": true}], "energy_above_that_mixture_meV_per_atom": 82}, "notes_on_the_results": {"notes": ["The relaxed crystal is itself among the listed phases, one built by analogy with a form of HfCo₂Si₂.", "No lower state came from starting with parallel or opposed spins.", "Its electrons could fill whole bands, but these overlap the next by at least 1.71 eV."]}, "run_times": {"relaxation_and_ground_state": ["The learned potential PET-MAD, first guess at the structure, which DFT may not use (5 atoms): 23 s on 4 vCPUs (AMD EPYC).", "Our DFT code, r²SCAN single point, 9 runs: from 6 s (5 atoms, 400 k-points, spin-polarised, light settings) to 20 s (10 atoms, 200 k-points, spin-polarised, light settings) on 4 vCPUs, summing to 96 s.", "Our DFT code, r²SCAN single point (10 atoms, 288 k-points, spin-polarised, light settings): 11 s on 16 vCPUs (Intel Xeon).", "Our DFT code, r²SCAN relaxation, 2 runs (5 atoms, 5 steps): 9 s (512 k-points) and 13 s (1,125 k-points) on 4 vCPUs (AMD EPYC).", "Our DFT code, r²SCAN single point with band energies (5 atoms, 576 k-points, bands at 284 k-points): 16 s on 4 vCPUs (Intel Xeon).", "Our DFT code, r²SCAN single point with density of states (5 atoms, 243 k-points, 1,944-point k-mesh for the density of states): 14 s on 4 vCPUs (Intel Xeon).", "Our DFT code, r²SCAN+SOC single point with density of states (5 atoms, 243 k-points, 1,944-point k-mesh for the density of states): 10 s on 16 vCPUs (Intel Xeon).", "Together these used 17 vCPU-minutes."]}}